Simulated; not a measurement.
{"conductor": "CoSi2 (fluorite)", "space_group": "Fm-3m (225)", "shape": "a free-standing (111) film with both faces ending in Si that, as cut, lies 0.77 Å above the next layer, of Co", "atoms_in_the_bare_cut's_repeat": "Co6Si12", "cover_on_the_upper_face": "N", "nominal_thickness_nm_at_r²SCAN's_lattice": 1.84, "series": ["The (111) films of CoSi2 (fluorite) with both faces ending in Si that, as cut, lies 0.77 Å above the next layer, of Co, with N on the upper face", "Covers on the 1.84 nm (111) film of CoSi2 (fluorite) with both faces ending in Si that, as cut, lies 0.77 Å above the next layer, of Co"], "about": "The ballistic conductance counts the channels that are open along the current, with the atoms at rest. It's the most that this perfect periodic structure could pass, with ideal contacts, and isn't a resistivity: a real line conducts far less once it's longer than a mean free path, and roughness can scatter its surface's states most.", "method": "Plane-wave PAW DFT in VASP, in r²SCAN, PBEsol and RPBE, at 450 eV, with the datasets N, Si and Co, about 13 Å of vacuum and no dipole correction. The structure is r²SCAN's, and in PBEsol and RPBE it's scaled evenly to that method's own bulk volume, without being relaxed again. The self-consistent run, which gives the work function, has a Gaussian smearing of 0.06 eV, and k-points that span 60 Å or more. In its fixed potential we took the bands and their slopes at 290 k-points in r²SCAN. Our own script then continued each level linearly across its cell of that mesh, found the chemical potential at 300 K, and averaged the number of open channels over the electrons' energies. The bulk's values are calculated likewise, along the same direction. The nominal thickness is that of a layer that holds the conductor's atoms at the bulk's mean volume for an atom. The adsorption energy is over the bare film and half of a molecule of N2, at 0 K and with no zero-point energy, so a negative one binds. 1 fΩ m² is 10⁻¹⁵ Ω m², and one quantum is 77.5 µS.", "structure_found_by": "It's a flat cut through the crystal. It keeps r²SCAN's bulk lattice along its plane, in the shortest repeat. PBEsol relaxed all its atoms, both as cut and from a shaken start with no symmetry. The shaken one ended no lower, to within 7 meV, so r²SCAN then relaxed the other. Longer repeats and other packings weren't searched, so it needn't be the lowest form, and a real film might reconstruct or break up. One N atom in each repeat was then set on the upper face at 6 places in turn, and the whole film was shaken and relaxed in PBEsol. Those ended up to 0.00 eV apart, and r²SCAN relaxed the lowest, in any symmetry that it nearly had and that cost it no energy. Other coverages, other orders and starts beneath the face weren't tried. The cover has one atom in each repeat of the bare film, or 8.2 per nm². It's perfectly ordered, so it changes the bands but scatters nothing. Its atoms lie 3.8 Å apart, in rows that are 3.3 Å apart and run at 0° to [10-1] and 90° to [1-21]. r²SCAN's relaxation has 0.1 eV of smearing, and k-points that span 40 Å or more. With those it also tried a start with parallel moments and one with mixed signs. No moment of 0.1 μB stayed that lowers the cell by 3 meV, so the final runs start with no spin.", "tests": "Our sums gave free electrons' exact conductance within 1% in one, two and three dimensions, but they can miscount at a node or a small gap, usually upwards, unless the mesh there is very fine. Several metals' bulk conductances are within about 1% of those that a second code, our DFT code, gave by another method, and CoSi's and CuAl2's within 3%. A finer mesh moved most tested bulks' by at most about 1%. In seven films, of Cu, Ru, Mo, NiAl, MoP, CoSi and NbAs, a cutoff of 600 eV, 5 Å more vacuum, denser k-points or a finer mesh for the bands moved r²SCAN's conductance by at most 1.1%, its excess energy by 0.4% and its work function by 0.03 eV (0.7%). ", "lab_check": "The conductance hasn't been checked against measurements. The work functions missed our check, on 24 clean faces of ten elements, in films of 1.5 nm or more, against Derry, Kern and Worth's recommended values (as arXiv:1902.07811 quotes them). On average r²SCAN's were 0.28 eV (5.9%) off, PBEsol's 0.20 eV (4.2%) and RPBE's 0.41 eV (8.7%), mostly too low, where our mark was 5%. Their changes between faces were 38 to 43% off, against a mark of 35%, though about 89% had the right sign.", "results": {"r²SCAN": {"ballistic_conductance_along": {"[10-1]": {"in_quanta_of_2e2_over_h_per_nm_of_width": 15.5, "per_area_of_the_cross_section_per_fOhm_m2": 0.653, "the_bulk's_per_fOhm_m2": 0.799, "over_the_bulk's": 0.818, "over_the_bare_film's": 0.799, "quanta_with_the_chemical_potential_shifted_by_eV": {"-0.2": 16.5, "-0.1": 15.5, "+0.1": 14.8, "+0.2": 13.7}, "conductivity_over_the_bulk's_if_all_states_had_one_lifetime": 0.618}, "[1-21]": {"in_quanta_of_2e2_over_h_per_nm_of_width": 15.6, "per_area_of_the_cross_section_per_fOhm_m2": 0.659, "the_bulk's_per_fOhm_m2": 0.812, "over_the_bulk's": 0.811, "over_the_bare_film's": 0.81, "quanta_with_the_chemical_potential_shifted_by_eV": {"-0.2": 16.2, "-0.1": 15.5, "+0.1": 15.0, "+0.2": 13.8}, "conductivity_over_the_bulk's_if_all_states_had_one_lifetime": 0.639}}, "density_of_states_at_the_chemical_potential_per_eV_and_atom_of_the_conductor": 0.365, "the_bulk's_density_of_states": 0.32, "mean_of_the_two_faces'_work_functions_eV": 5.15, "adsorption_energy_eV_per_atom": 1.25}, "PBEsol": {"lengths_scaled_by": 0.9999, "ballistic_conductance_along": {"[10-1]": {"in_quanta_of_2e2_over_h_per_nm_of_width": 15.2, "per_area_of_the_cross_section_per_fOhm_m2": 0.641, "the_bulk's_per_fOhm_m2": 0.804, "over_the_bulk's": 0.798, "over_the_bare_film's": 0.79, "quanta_with_the_chemical_potential_shifted_by_eV": {"-0.2": 16.8, "-0.1": 15.5, "+0.1": 14.7, "+0.2": 13.6}, "conductivity_over_the_bulk's_if_all_states_had_one_lifetime": 0.592}, "[1-21]": {"in_quanta_of_2e2_over_h_per_nm_of_width": 15.5, "per_area_of_the_cross_section_per_fOhm_m2": 0.652, "the_bulk's_per_fOhm_m2": 0.819, "over_the_bulk's": 0.796, "over_the_bare_film's": 0.803, "quanta_with_the_chemical_potential_shifted_by_eV": {"-0.2": 16.4, "-0.1": 15.4, "+0.1": 14.7, "+0.2": 13.6}, "conductivity_over_the_bulk's_if_all_states_had_one_lifetime": 0.616}}, "density_of_states_at_the_chemical_potential_per_eV_and_atom_of_the_conductor": 0.387, "the_bulk's_density_of_states": 0.337, "mean_of_the_two_faces'_work_functions_eV": 5.12, "adsorption_energy_eV_per_atom": 0.98}, "RPBE": {"lengths_scaled_by": 1.0134, "ballistic_conductance_along": {"[10-1]": {"in_quanta_of_2e2_over_h_per_nm_of_width": 15.1, "per_area_of_the_cross_section_per_fOhm_m2": 0.626, "the_bulk's_per_fOhm_m2": 0.783, "over_the_bulk's": 0.799, "over_the_bare_film's": 0.786, "quanta_with_the_chemical_potential_shifted_by_eV": {"-0.2": 16.7, "-0.1": 15.3, "+0.1": 14.4, "+0.2": 13.4}, "conductivity_over_the_bulk's_if_all_states_had_one_lifetime": 0.597}, "[1-21]": {"in_quanta_of_2e2_over_h_per_nm_of_width": 15.3, "per_area_of_the_cross_section_per_fOhm_m2": 0.634, "the_bulk's_per_fOhm_m2": 0.798, "over_the_bulk's": 0.795, "over_the_bare_film's": 0.797, "quanta_with_the_chemical_potential_shifted_by_eV": {"-0.2": 16.3, "-0.1": 15.2, "+0.1": 14.5, "+0.2": 13.4}, "conductivity_over_the_bulk's_if_all_states_had_one_lifetime": 0.62}}, "density_of_states_at_the_chemical_potential_per_eV_and_atom_of_the_conductor": 0.4, "the_bulk's_density_of_states": 0.354, "mean_of_the_two_faces'_work_functions_eV": 5.0, "adsorption_energy_eV_per_atom": 1.48}}, "agreement_on_the_conductance_per_area": {"[10-1]": {"range_across_methods_as_percent_of_their_mean": 4, "it_is": "below the bulk's in every method"}, "[1-21]": {"range_across_methods_as_percent_of_their_mean": 4, "it_is": "below the bulk's in every method"}}, "inside_the_film": {"about": "In r²SCAN. The shares of the conductance along [10-1] weigh each state by its projections on the atoms' spheres, which favour d orbitals.", "layers": 18, "spacings_of_the_top_layers_in_the_bulk_and_here_A": [[0.767, 0.979], [0.767, 0.674], [1.534, 1.577]], "the_cover": {"atoms_per_nm2": 8.2, "height_over_the_conductor's_highest_atom_A": 0.42, "bonds_within_1.25_times_its_shortest_A": {"Si": [1.77, 2.09], "Co": [1.91]}, "percent_of_the_conductance": 1.8}, "percent_of_the_conductance_by_layer_from_the_top": [["Si", 1.2], ["Co", 8.6], ["Si", 1.1], ["Si", 1.4], ["Co", 10.6], ["Si", 1.5], ["Si", 1.7], ["Co", 12.3], ["Si", 1.8], ["Si", 1.6], ["Co", 13.4], ["Si", 1.8], ["Si", 2.0], ["Co", 14.1], ["Si", 1.9], ["Si", 2.3], ["Co", 17.6], ["Si", 3.4]]}, "structure_in_r²SCAN": {"repeat_A": [[3.757, 0.0, 0.0], [1.8785, 3.2536, 0.0]], "currents'_directions": {"[10-1]": [1.0, 0.0, 0.0], "[1-21]": [0.0, -1.0, 0.0]}, "atoms_A": [["Si", 1.879, 1.0, 7.701], ["Co", 0.001, -0.084, 8.35], ["Si", 3.758, 2.085, 9.113], ["Si", 0.001, -0.086, 10.638], ["Co", 3.758, 2.083, 11.415], ["Si", 1.88, 0.999, 12.165], ["Si", 3.761, 2.081, 13.719], ["Co", 1.882, 0.996, 14.469], ["Si", 0.005, -0.088, 15.232], ["Si", 1.889, 0.993, 16.768], ["Co", 0.01, -0.093, 17.536], ["Si", 3.769, 2.078, 18.293], ["Si", 0.032, -0.093, 19.83], ["Co", 3.802, 2.074, 20.601], ["Si", 1.908, 1.0, 21.317], ["Si", 3.552, 2.226, 22.894], ["Co", 1.746, 1.145, 23.568], ["Si", -0.383, -0.095, 24.547], ["N", 0.467, 1.393, 24.97]]}, "notes_on_the_results": {"doubts": ["In r²SCAN the cover is unstable to its molecules at this coverage."]}, "run_times": ["r²SCAN relaxation of a bulk crystal, in VASP, 2 runs (3 atoms): 20 to 49 s each on 16 vCPUs (AMD EPYC).", "r²SCAN bands of a bulk crystal, in VASP (3 atoms): 301 s on 32 vCPUs (AMD EPYC).", "PBEsol relaxation of a bulk crystal, in VASP, 2 runs (3 atoms): 12 to 26 s each on 16 vCPUs (AMD EPYC).", "PBEsol bands of a bulk crystal, in VASP (3 atoms): 138 s on 32 vCPUs (AMD EPYC).", "RPBE relaxation of a bulk crystal, in VASP, 2 runs (3 atoms): 9 to 20 s each on 16 vCPUs (AMD EPYC).", "RPBE bands of a bulk crystal, in VASP (3 atoms): 169 s on 32 vCPUs (AMD EPYC).", "PBEsol relaxation of a film, in VASP, 9 runs (18 to 19 atoms): 158 to 2,545 s each on 16 vCPUs (AMD EPYC).", "r²SCAN relaxation of a film, in VASP, 2 runs (18 to 19 atoms): 659 to 5,691 s each on 16 vCPUs (AMD EPYC).", "r²SCAN single point of a film, in VASP, 5 runs (18 to 19 atoms): 279 to 3,127 s each on 16 vCPUs (AMD EPYC, Intel Xeon).", "r²SCAN bands of a film, in VASP, 2 runs (18 to 19 atoms): 741 to 3,292 s each on 16 vCPUs (AMD EPYC).", "r²SCAN single point of a bulk crystal, in VASP (3 atoms): 129 s on 16 vCPUs (AMD EPYC).", "PBEsol bands of a film, in VASP, 2 runs (18 to 19 atoms): 337 to 1,505 s each on 16 vCPUs (AMD EPYC).", "PBEsol single point of a bulk crystal, in VASP (3 atoms): 29 s on 16 vCPUs (AMD EPYC).", "RPBE bands of a film, in VASP, 2 runs (18 to 19 atoms): 440 to 1,499 s each on 16 vCPUs (Intel Xeon).", "RPBE single point of a bulk crystal, in VASP (3 atoms): 45 s on 16 vCPUs (AMD EPYC).", "PBEsol relaxation of a film, in VASP, which ended unfinished, 3 runs (19 atoms): 2,575 to 2,705 s each on 16 vCPUs (AMD EPYC).", "r²SCAN relaxation of a molecule, in VASP, 2 runs (2 atoms): 21 to 35 s each on 16 vCPUs (AMD EPYC).", "r²SCAN single point of a molecule, in VASP (2 atoms): 20 s on 16 vCPUs (AMD EPYC).", "PBEsol single point of a film, in VASP (18 atoms): 159 s on 16 vCPUs (AMD EPYC).", "PBEsol relaxation of a molecule, in VASP, 2 runs (2 atoms): 8 to 25 s each on 16 vCPUs (AMD EPYC, Intel Xeon).", "PBEsol single point of a molecule, in VASP (2 atoms): 11 s on 16 vCPUs (AMD EPYC).", "RPBE single point of a film, in VASP (18 atoms): 190 s on 16 vCPUs (AMD EPYC).", "RPBE relaxation of a molecule, in VASP, 2 runs (2 atoms): 7 to 18 s each on 16 vCPUs (AMD EPYC, Intel Xeon).", "RPBE single point of a molecule, in VASP (2 atoms): 19 s on 16 vCPUs (AMD EPYC)."]}